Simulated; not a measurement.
{"formula": "Rb4Dy3NpS8", "space_group": "R-3m", "property": "magnetic ground state among collinear orders", "method": {"name": "r²SCAN+rVV10", "program": "our DFT code", "known_error": "On compounds of Ce, Yb and the actinides in our tests, it told rightly whether a magnet has a net moment or is an antiferromagnet in 29 of 41, and gave moments to 30 of 43 that have no magnetic order."}, "notes": ["The moments are spins alone, and a site's is that within a sphere whose radius is about 0.4 of its atom's shortest bond.", "The values with spin–orbit coupling rest on a further run, with no atom moved and the spins started along c. All the others leave it out. That run, and the one without it on the same k-points, are VASP's in r²SCAN, since our DFT code can't add it with our PAW files that hold 4f electrons in the core. VASP's hold them there too. A small change in an actinide's spin doesn't show that the coupling matters little.", "Dy is calculated as trivalent, with its 4f electrons held in the core, so their moment and levels are left out. Its PAW file is pslibrary's, regenerated with an added f projector that was set by agreement with VASP.", "A partly filled 5f shell has several states in r²SCAN, and a calculation can end in one that is up to 0.1 eV per atom above the lowest, with another gap and another ranking of the magnetic orders.", "The moments on neptunium are the spins alone, without the orbital moment, which opposes the spin and is usually as large or larger. The real moments on neptunium, and their order, may be quite different, or they may vanish.", "r²SCAN puts the filled 5f levels of neptunium too high and the empty ones too low, so the real gap may be much wider than r²SCAN's.", "With spin–orbit coupling a gap in r²SCAN+rVV10 is usually too narrow, so it needn't be nearer the real one than the gap without.", "The ground state's values with spin–orbit coupling are our DFT code's without it, plus the changes that VASP finds in r²SCAN, since our DFT code can't add it with our PAW files that hold 4f electrons in the core."], "caution": "Some of these results are doubtful; see the notes after them.", "values": {"magnetic_order_without_4f_moments": "ferromagnetic", "kind_of_order_is_decided_in_this_method": false, "net_moment_without_4f_moments_μB_per_formula_unit": 4.0, "magnetisation_without_4f_moments_T": 0.11, "site_moments_without_4f_moments_μB": {"Np": 3.62}, "with_spin_orbit": {"sizes_of_spin_moments_without_4f_moments_μB": {"Np": 3.49}, "net_spin_moment_without_4f_moments_μB_per_formula_unit": 3.85}, "without_it_on_the_same_k_points": {"sizes_of_spin_moments_without_4f_moments_μB": {"Np": 3.61}, "net_spin_moment_without_4f_moments_μB_per_formula_unit": 4.0}, "list_of_orders": [{"order": "spins opposed in none of the Np–Np pairs at 8.14 Å and all at 8.94 Å", "energy_meV_per_magnetic_atom": -0.1}, {"order": "parallel spins", "energy_meV_per_magnetic_atom": 0}, {"order": "spins opposed in 2/3 of the Np–Np pairs at 8.14 Å and 1/3 at 8.94 Å", "energy_meV_per_magnetic_atom": 6.7}, {"order": "spins opposed in 2/3 of the Np–Np pairs at 8.14 Å and 2/3 at 8.94 Å", "energy_meV_per_magnetic_atom": 6.9}]}, "structure": {"cell": {"a": 8.141, "c": 22.814}, "sites": [["Rb", "3a", 0, 0, 0], ["Rb", "9e", 0.5, 0, 0], ["Dy", "9d", 0.5, 0, 0.5], ["Np", "3b", 0, 0, 0.5], ["S", "6c", 0, 0, 0.2311], ["S", "18h", 0.1635, 0.8365, 0.1018]], "relaxed_in": "r²SCAN+rVV10", "starting_structure": "a calculated one from the Alexandria database"}, "ground_state": {"method": "r²SCAN+rVV10", "program": "our DFT code", "energy_above_hull_meV_per_atom": 2}, "notes_on_the_results": {"notes": ["By their coarse meshes of k-points, the list's energies can be several meV off.", "The magnetic order is undecided, since the lowest states are too close to rank with confidence. One of them has opposed spins and no net moment, and the values are for another.", "This is the lowest state found from five collinear starts. The list's distances and energies, per Np, are from rougher runs with fewer k-points, on the structure relaxed from parallel spins. With the full k-points, and relaxed only where that promised a gain, the best other state lies within 0.1 meV per Np of it. The gap depends on the order: in r²SCAN+rVV10 and on the same k-points, another state, with opposed spins and no net moment, has a gap that is 0.09 eV wider. The list leaves out further states, from +7.2 up.", "The ground state's band edges weren't searched for again with spin–orbit coupling, so its gap with that may be too wide."]}}